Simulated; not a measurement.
{"formula": "LiAgC2", "space_group": "P-6m2", "property": "elastic stiffness", "method": {"name": "r²SCAN, from the stresses under strains of about 1% with the atoms relaxed, at 0 K", "program": "dft", "known_error": "In our tests of r²SCAN on semiconductors and insulators without moments, the bulk modulus was typically 6% from the measured one (167 crystals), and the shear modulus 4%, mostly too high (57)."}, "notes": ["The constants are the independent ones, in Voigt's notation, with x along a and y in the plane of a and b.", "The first three moduli are a polycrystal's, as Hill's means of Reuss's and Voigt's bounds, and they give the sound speeds and the Debye temperature. The hydrostatic bulk modulus is a single crystal's, in the limit of zero pressure. The minimum conductivity is Cahill's estimate of what vibrations alone would carry in the same solid fully disordered, at high temperature, and isn't the crystal's.", "An elastically stable crystal can still have unstable vibrations.", "The remaining notes are on the crystal's structure and ground state.", "In an intermetallic compound, boride, carbide or silicide of a transition metal, the gap in r²SCAN can be too wide as well as too narrow."], "caution": "Some of these results are doubtful; see the notes after them.", "structure": {"cell": {"a": 3.773, "c": 5.316}, "sites": [["Li", "1a", 0, 0, 0], ["Ag", "1d", "1/3", "2/3", 0.5], ["C", "2h", "1/3", "2/3", 0.1165]], "relaxed_in": "r²SCAN", "starting_structure": "a calculated one from the Materials Project"}, "values": {"bulk_modulus_GPa": 43.9, "shear_modulus_GPa": 19.3, "young_modulus_GPa": 50.6, "poisson_ratio": 0.31, "elastically_stable": true, "elastic_constants_GPa": {"C11": 36.9, "C12": 21.1, "C13": 3.6, "C33": 412, "C44": 3.1}, "density_g_per_cm3": 3.52, "hydrostatic_bulk_modulus_GPa": 27.5, "bulk_modulus_bounds_GPa": [27.5, 60.2], "shear_modulus_bounds_GPa": [5.4, 33.3], "universal_anisotropy_index": 27, "bulk_over_shear_modulus": 2.27, "young_moduli_along_x_y_z_GPa": [24.8, 24.8, 411], "linear_compressibilities_along_x_y_z_per_TPa": [17.1, 17.1, 2.13], "longitudinal_sound_speed_km_per_s": 4.45, "transverse_sound_speed_km_per_s": 2.35, "mean_sound_speed_km_per_s": 2.62, "debye_temperature_K": 307, "minimum_lattice_thermal_conductivity_W_per_m_K": 0.79}, "ground_state": {"method": "r²SCAN", "program": "dft", "energy_above_hull_meV_per_atom": 428, "magnetic_order": "none"}, "notes_on_the_results": {"notes": ["The crystal is so anisotropic that its polycrystal's moduli are only a rough guide."]}, "run_times": {"this_property": ["r²SCAN relaxation in a fixed cell for the elastic constants, 4 runs (4 atoms, 384 k-points, 4 steps): 14 to 27 s each on 4 vCPUs (Intel Xeon), summing to 82 s."]}}